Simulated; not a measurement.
{"formula": "HfTiN", "space_group": "Cmmm", "property": "optical response and colour of a metal", "method": {"name": "r²SCAN", "program": "dft", "known_error": "In our tests on 21 metals, its reflectance near 633 nm missed the measured one by 4 percentage points in the median, but by 19 to 28 in copper, TiN and AuAl₂, and in an earlier test by 38 in VN."}, "notes": ["The spectrum is that of independent particles, without local fields or spin–orbit coupling. The free electrons' damping isn't calculated, but taken as 0.1 eV. The transitions between bands are smeared by 0.1 eV, and their lifetimes, which would smooth peaks and dips, are left out.", "A reflectance is a flat surface's at normal incidence, and the colour is that of its mirror reflection in daylight. They and ε are means over polarisations. The film is free-standing and has that mean ε, and the sunlight is AM1.5G. The sphere is far smaller than the wavelength, and a value for a range is a mean over photon energy.", "The lowest plasmon is taken as the first energy at which ε₁ rises through zero with an ε₂ under 2, or under 5 if that zero is sharp. The strongest peak of energy loss can lie far higher. Over 8 eV ε₁ often grazes zero, so the plasmon can be many eV wide, and another zero could have counted. Its energy hasn't been tested against measurement."], "structure": {"cell": {"a": 7.005, "b": 7.522, "c": 3.144}, "sites": [["Hf", "4i", 0, 0.2916, 0], ["Ti", "4h", 0.1986, 0, 0.5], ["N", "2a", 0, 0, 0], ["N", "2c", 0.5, 0, 0.5]], "relaxed_in": "r²SCAN", "starting_structure": "a calculated one from the Open Quantum Materials Database"}, "values": {"unscreened_plasma_energy_of_free_electrons_eV": 3.81, "least_unscreened_plasma_energy_over_polarisations_eV": 2.9, "polarisation_of_plasmon_and_onset": "along c", "lowest_plasmon_eV": 14.92, "interband_onset_eV": null, "reflectance_percent": {"450 nm": 46, "550 nm": 46, "633 nm": 47, "650 nm": 47}, "permittivity_at_633_nm": {"ε1": 4.3, "ε2": 16}, "interband_ε2": {"0.5 eV": 31, "0.75 eV": 25, "1 eV": 23, "1.25 eV": 21, "1.5 eV": 18, "2 eV": 16, "3 eV": 12, "5 eV": 6.7}, "colour_CIELAB": {"L*": 74, "a*": 0, "b*": 0, "C*": 1}, "sunlight_absorbed_by_an_opaque_piece_percent": 48, "daylight_through_a_10_nm_film_percent": 28, "width_of_hyperbolic_range_eV": 0.0, "absorption_of_a_small_sphere_in_water_um2_per_um3": {"400 to 700 nm": 16, "700 to 1350 nm": 7.0}, "mean_interband_ε2_from_800_to_2500_nm": 23}, "ground_state": {"method": "r²SCAN", "program": "dft", "energy_above_hull_meV_per_atom": 19, "magnetic_order": "none"}, "notes_on_the_results": {"notes": ["The free electrons' plasma energy is 3.81 eV (3.0 along a, 2.9 along b and 5.1 along c). The plasmon is given for light polarised along c, where the crystal conducts best. That polarisation's ε₁ first rises through zero at 1.61 eV, but with an ε₂ of 12 that is too damped to count as a plasmon. The lowest zero that is sharp, or has little loss, is the plasmon at 14.92 eV.", "Up to 8 eV, the mean ε₂ of the transitions between bands has a local peak of 10 at 5.7 eV. For light polarised along c, the ε₂ of the transitions between bands is already over 1 at 0.3 eV, the lowest energy that is looked at, so no onset is given. A clear window, in which it stays under 1 just above the plasmon, is looked for only where the plasmon lies under 5 eV.", "At 633 nm, depending on the polarisation, it reflects 49% along a, 47% along b and 44% along c, a contrast of 5 points.", "The absorption of a small sphere of it in water has no strong, clear peak between 0.5 and 5 eV, but rises to 45 μm² per μm³ by 5 eV. The sphere's plasmon needs ε₁ near −3.5 and a small ε₂.", "From 2.60 eV to 4.00 eV, ε₁ is negative for one polarisation and positive for another, and that is the widest of several such stretches. But to count as hyperbolic it has to be larger in size than ε₂ in both, and no such range is 0.05 eV wide. Within that stretch it comes nearest at 3.32 eV, where ε is −3.7 + 9.8i along a, 0.16 + 11i along b and 3.7 + 6.6i along c."]}, "run_times": {"this_property": ["r²SCAN single point with independent-particle optics (6 atoms, 686 k-points, 47 empty bands): 9.8 min on 4 vCPUs (Intel Xeon 6975P-C)."]}}